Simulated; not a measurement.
{"formula": "Sc3Ni7Al2", "space_group": "R-3m", "property": "Bader charges", "method": {"name": "r²SCAN, with Bader's analysis of the density", "program": "our DFT code", "known_error": "In our tests on over 100 crystals, our DFT code's and VASP's mean charges of an element differed by 0.01 e in the median, and by about 0.3 e at most, in perchlorates, where our DFT code's match a calculation with all the electrons."}, "notes": ["Sites are numbered by element in the order of the structure's list, and are given only where an element's atoms differ by 0.05 e or more.", "A Bader charge is not an oxidation state: in a salt it's usually smaller, and in an alloy it also counts how the atoms share the space.", "Our own script averages the atoms' charges, and gives any maximum of the density on a bond between two like atoms of a non-metal or metalloid to those atoms.", "Electrons between the atoms, as in an electride, count as an atom's unless the density has a maximum there."], "structure": {"cell": {"a": 4.955, "c": 22.979}, "sites": [["Sc", "3a", 0, 0, 0], ["Sc", "6c", 0, 0, 0.1397], ["Ni", "3b", 0, 0, 0.5], ["Ni", "18h", 0.1657, 0.8343, 0.2494], ["Al", "6c", 0, 0, 0.3337]], "relaxed_in": "r²SCAN", "starting_structure": "a calculated one from the Alexandria database"}, "values": {"mean_charges_e": {"Sc": 1.55, "Ni": -1.11, "Al": 1.56}, "charges_of_unlike_sites_e": {"Ni1": -0.61, "Ni2": -1.2}, "mean_basin_volumes_Å3": {"Sc": 11.0, "Ni": 16.4, "Al": 7.3}}, "ground_state": {"method": "r²SCAN", "program": "our DFT code", "energy_above_hull_meV_per_atom": 33, "magnetic_order": "none"}, "run_times": {"this_property": ["Our DFT code, r²SCAN single point with Bader charges (12 atoms, 675 k-points): 31 s on 4 vCPUs (AMD EPYC)."]}}